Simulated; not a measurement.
{"formula": "LiCo2O4", "space_group": "C2/c", "property": "a calculation that gave no result", "of": {"calculation": "magnetocrystalline anisotropy", "settings": {"functional": "r2SCAN", "self-consistent": false}}, "method": {"name": "magnetocrystalline anisotropy, for the crystal as relaxed in r²SCAN+U (U = 2.3 eV on Co)", "program": "dft"}, "notes": ["The remaining notes are on the crystal's structure and ground state.", "In our tests on oxides, the gap in r²SCAN with a U missed measured ones by 0.5 eV on average, and was about as often too wide as too narrow.", "r²SCAN+U can choose the wrong magnetic order, or give one to a crystal that really has none.", "With a U, an order of the d orbitals can distort a crystal far more than it really does."], "structure": {"cell": {"a": 7.908, "b": 7.907, "c": 5.656, "beta": 134.32}, "sites": [["Li", "4e", 0, 0.3799, 0.25], ["Co", "4a", 0, 0, 0], ["Co", "4c", 0.25, 0.25, 0], ["O", "8f", 0.0002, 0.2408, 0.5297], ["O", "8f", 0.2238, 0.0156, 0.9671]], "relaxed_in": "r²SCAN+U (U = 2.3 eV on Co)", "starting_structure": "a calculated one from the Open Quantum Materials Database"}, "ground_state": {"method": "r²SCAN+U", "program": "dft", "energy_above_hull_meV_per_atom": 7, "magnetic_order": "antiferromagnetic"}, "notes_on_the_results": {"notes": ["The anisotropy is not settled, since the spins' response to spin–orbit coupling comes out unstable. An unstable response may be the method's fault, or the calculated collinear order may be no minimum.", "The remaining notes are on the crystal's structure and ground state.", "The crystal's relaxation began in space group Fd-3m with 14 atoms in the primitive cell, and didn't keep that symmetry."]}, "run_times": {"this_calculation": ["r²SCAN single point with force-theorem magnetic anisotropy, stopped by an error, 3 runs (28 atoms, 32 k-points, spin-polarised): 68 s to 3.0 min each on 16 vCPUs (AMD EPYC), summing to 5.3 min."]}}